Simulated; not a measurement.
{"formula": "Na2AcScTe4", "space_group": "P2/m", "property": "electric field gradients and quadrupole couplings", "method": {"name": "r²SCAN+rVV10", "program": "dft", "known_error": "In our tests on 74 crystals, 83 quadrupole couplings of various elements lay typically 10% from the measured ones, and within 25% four times in five, though small ones can be far off."}, "notes": ["The gradients are for atoms at rest. Vzz is the tensor's principal value of largest size. A coupling is the size of eQVzz/h, for the isotope's tabulated quadrupole moment Q (Stone, IAEA, INDC(NDS)-0833, 2021). A site's number counts its element's sites in the structure's order.", "Spin–orbit coupling is left out, which can move the gradients at and beside Te. In our tests it moved some heavy elements' by next to nothing, and Bi's in Bi₂Se₃ by over half.", "We haven't compared a gradient at Ac with measurement, so the known error doesn't cover it.", "The remaining notes are on the crystal's structure and ground state.", "The gap in r²SCAN+rVV10 is typically 20 to 30% too narrow, by our tests.", "With spin–orbit coupling a gap in r²SCAN+rVV10 is usually too narrow, so it needn't be nearer the real one than the gap without."], "caution": "Some of these results are doubtful; see the notes after them.", "structure": {"cell": {"a": 7.824, "b": 4.484, "c": 7.87, "beta": 109.18}, "sites": [["Na", "1a", 0, 0, 0], ["Na", "1e", 0.5, 0.5, 0], ["Sc", "1f", 0, 0.5, 0.5], ["Ac", "1g", 0.5, 0, 0.5], ["Te", "2m", 0.2187, 0, 0.729], ["Te", "2n", 0.2236, 0.5, 0.2559]], "relaxed_in": "r²SCAN+rVV10", "starting_structure": "a calculated one from the Alexandria database"}, "values": {"sites": {"Na1": {"Vzz_1e21_V_per_m2": 0.096, "asymmetry": 0.62, "Vzz_axis": "at 67° to its shortest bond (to Te)", "isotope": "23Na", "quadrupole_coupling_size_MHz": 0.242, "highest_NQR_line_MHz": 0.129}, "Na2": {"Vzz_1e21_V_per_m2": -0.081, "asymmetry": 0.96, "Vzz_axis": "at 42° to its shortest bond (to Te)", "isotope": "23Na", "quadrupole_coupling_size_MHz": 0.204, "highest_NQR_line_MHz": 0.117}, "Sc": {"Vzz_1e21_V_per_m2": -0.64, "asymmetry": 0.89, "isotope": "45Sc", "quadrupole_coupling_size_MHz": 3.43, "highest_NQR_line_MHz": 0.673}, "Ac": {"Vzz_1e21_V_per_m2": -6.85, "asymmetry": 0.64}, "Te1": {"Vzz_1e21_V_per_m2": -13.4, "asymmetry": 0.37}, "Te2": {"Vzz_1e21_V_per_m2": 12.5, "asymmetry": 0.36}}}, "ground_state": {"method": "r²SCAN+rVV10", "program": "dft", "energy_above_hull_meV_per_atom": 49, "magnetic_order": "none"}, "notes_on_the_results": {"notes": ["Where the asymmetry is near 1, Vzz's sign and axis say little."]}, "run_times": {"this_property": ["r²SCAN+rVV10 single point with electric field gradients (8 atoms, 144 k-points): 48 s on 4 vCPUs (Intel Xeon)."]}}